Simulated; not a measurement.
{"formula": "CaFe3Si2O8(OH)", "space_group": "P2_1/c", "property": "electric field gradients and quadrupole couplings", "method": {"name": "r²SCAN+U (U = 2.5 eV on Fe)", "program": "dft", "known_error": "In our tests on 74 crystals, none a known magnet or with a U, 83 quadrupole couplings lay typically 10% from the measured ones, but small ones can be far off, and in four salts with nearly degenerate d orbitals Fe's Mössbauer splittings were mostly 1.6 to 3 times too large."}, "notes": ["The gradients are for atoms at rest. Vzz is the tensor's principal value of largest size. A coupling is the size of eQVzz/h, for the isotope's tabulated quadrupole moment Q (Stone, IAEA, INDC(NDS)-0833, 2021). A site's number counts its element's sites in the structure's order.", "The gradients are those of the magnetic state, whose order, uneven filling of the orbitals or slight distortion can give a site a gradient or an asymmetry that the structure's symmetry forbids. Where it makes a site's atoms differ, the largest is given. An NQR line leaves out the hyperfine field of that order, which would split it.", "Our tests had no ²H. Where water or a CH₃, NH₃ or NH₄ group turns, a measured coupling is an average, and can be far smaller.", "The remaining notes are on the crystal's structure and ground state.", "In our tests on oxides, the gap in r²SCAN with a U missed measured ones by 0.5 eV on average, and was about as often too wide as too narrow.", "r²SCAN+U can choose the wrong magnetic order, or give one to a crystal that really has none."], "caution": "Some of these results are doubtful; see the notes after them.", "values": {"sites": {"Ca": {"Vzz_1e21_V_per_m2": 2.81, "asymmetry": 0.89, "isotope": "43Ca", "quadrupole_coupling_size_MHz": 2.78, "highest_NQR_line_MHz": 0.544}, "Fe1": {"Vzz_1e21_V_per_m2": 15.9, "asymmetry": 0.46}, "Fe2": {"Vzz_1e21_V_per_m2": 12.0, "asymmetry": 0.05}, "Fe3": {"Vzz_1e21_V_per_m2": -6.65, "asymmetry": 0.22}, "H": {"Vzz_1e21_V_per_m2": 3.14, "asymmetry": 0.01, "isotope": "2H", "quadrupole_coupling_size_MHz": 0.217, "highest_NQR_line_MHz": 0.163}, "Si1": {"Vzz_1e21_V_per_m2": 2.51, "asymmetry": 0.56}, "Si2": {"Vzz_1e21_V_per_m2": 2.32, "asymmetry": 0.15}, "O1": {"Vzz_1e21_V_per_m2": 4.77, "asymmetry": 0.56, "Vzz_axis": "towards a neighbouring Si", "isotope": "17O", "quadrupole_coupling_size_MHz": 2.95, "highest_NQR_line_MHz": 0.84}, "O2": {"Vzz_1e21_V_per_m2": 5.53, "asymmetry": 0.06, "Vzz_axis": "at 12° to its shortest bond (to Si)", "isotope": "17O", "quadrupole_coupling_size_MHz": 3.42, "highest_NQR_line_MHz": 1.03}, "O3": {"Vzz_1e21_V_per_m2": 5.39, "asymmetry": 0.85, "Vzz_axis": "towards a neighbouring Si", "isotope": "17O", "quadrupole_coupling_size_MHz": 3.33, "highest_NQR_line_MHz": 0.903}, "O4": {"Vzz_1e21_V_per_m2": 7.34, "asymmetry": 0.77, "Vzz_axis": "at 29° to its shortest bond (to Si)", "isotope": "17O", "quadrupole_coupling_size_MHz": 4.55, "highest_NQR_line_MHz": 1.25}, "O5": {"Vzz_1e21_V_per_m2": 6.51, "asymmetry": 0.37, "Vzz_axis": "towards a neighbouring Si", "isotope": "17O", "quadrupole_coupling_size_MHz": 4.03, "highest_NQR_line_MHz": 1.18}, "O6": {"Vzz_1e21_V_per_m2": 9.57, "asymmetry": 0.27, "Vzz_axis": "towards a neighbouring H", "isotope": "17O", "quadrupole_coupling_size_MHz": 5.92, "highest_NQR_line_MHz": 1.75}, "O7": {"Vzz_1e21_V_per_m2": -2.55, "asymmetry": 0.48, "Vzz_axis": "towards a neighbouring Fe", "isotope": "17O", "quadrupole_coupling_size_MHz": 1.58, "highest_NQR_line_MHz": 0.455}, "O8": {"Vzz_1e21_V_per_m2": 5.56, "asymmetry": 0.15, "Vzz_axis": "at 13° to its shortest bond (to Si)", "isotope": "17O", "quadrupole_coupling_size_MHz": 3.44, "highest_NQR_line_MHz": 1.03}, "O9": {"Vzz_1e21_V_per_m2": 4.75, "asymmetry": 0.72, "Vzz_axis": "towards a neighbouring Si", "isotope": "17O", "quadrupole_coupling_size_MHz": 2.94, "highest_NQR_line_MHz": 0.816}}}, "structure": {"cell": {"a": 5.885, "b": 8.797, "c": 13.022, "beta": 90.4}, "sites": [["Ca", "4e", 0.2454, 0.1299, 0.1879], ["Fe", "4e", 0.005, 0.5486, 0.8898], ["Fe", "4e", 0.2486, 0.2415, 0.9421], ["Fe", "4e", 0.4928, 0.5531, 0.8895], ["H", "4e", 0.2585, 0.0671, 0.7732], ["Si", "4e", 0.2485, 0.6308, 0.4592], ["Si", "4e", 0.253, 0.7274, 0.6793], ["O", "4e", 0.0171, 0.7279, 0.4363], ["O", "4e", 0.0204, 0.6722, 0.1713], ["O", "4e", 0.2453, 0.0279, 0.8991], ["O", "4e", 0.2542, 0.6011, 0.5846], ["O", "4e", 0.2582, 0.609, 0.7771], ["O", "4e", 0.26, 0.1103, 0.7033], ["O", "4e", 0.2699, 0.0314, 0.4902], ["O", "4e", 0.4813, 0.6676, 0.1707], ["O", "4e", 0.4812, 0.7257, 0.4338]], "relaxed_in": "r²SCAN+U (U = 2.5 eV on Fe)", "starting_structure": "a measured one from the Crystallography Open Database"}, "ground_state": {"method": "r²SCAN+U", "program": "dft", "energy_above_hull_meV_per_atom": 0, "magnetic_order": "antiferromagnetic"}, "notes_on_the_results": {"notes": ["By Löwdin's projections, O4's p orbital along the axis of Vzz holds 1.60 electrons, and the two across it 1.79 each on average; O5's p orbital along the axis of Vzz holds 1.65 electrons, and the two across it 1.79 each on average; O6's p orbital along the axis of Vzz holds 1.56 electrons, and the two across it 1.81 each on average. These counts move charge from anions to cations, so they compare only between sites with like neighbours, and to about 0.03 electron. In our tests such counts followed large changes of a gradient, but not always those of about 10%.", "Where the asymmetry is near 1, Vzz's sign and axis say little.", "The remaining notes are on the crystal's structure and ground state.", "The lowest calculated mixture of competing phases rests on the fitted energy of Fe, with which that metal's compounds are usually off by 0.1 eV for each of its atoms, and seldom by over 0.3. Alloys and other metal-rich compounds of Fe are left out in r²SCAN+U, and one of them might lower the mixture.", "The electrons with a U may settle in several states, and this is the lowest that a search found in this cell."]}, "run_times": {"this_property": ["r²SCAN+U single point with electric field gradients (64 atoms, 60 k-points, spin-polarised): 3.2 min on 16 vCPUs (AMD EPYC).", "r²SCAN+U single point (64 atoms, 60 k-points, spin-polarised): 12 min on 16 vCPUs (Intel Xeon).", "Together these used 3.9 vCPU-hours."]}}